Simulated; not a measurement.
{"formula": "BeSiAsP", "space_group": "I2_12_12_1", "property": "elastic stiffness", "method": {"name": "r²SCAN, from the stresses under strains of about 1% with the atoms relaxed, at 0 K", "program": "dft", "known_error": "In our tests of r²SCAN on semiconductors and insulators without moments, the bulk modulus was typically 6% from the measured one (167 crystals), and the shear modulus 4%, mostly too high (57)."}, "notes": ["The constants are the independent ones, in Voigt's notation, with x along a and y in the plane of a and b.", "The first three moduli are a polycrystal's, as Hill's means of Reuss's and Voigt's bounds, and they give the sound speeds and the Debye temperature. The hydrostatic bulk modulus is a single crystal's, in the limit of zero pressure. The minimum conductivity is Cahill's estimate of what vibrations alone would carry in the same solid fully disordered, at high temperature, and isn't the crystal's.", "An elastically stable crystal can still have unstable vibrations.", "The remaining notes are on the crystal's structure and ground state.", "The gap in r²SCAN is typically 20 to 30% too narrow, by our tests."], "values": {"bulk_modulus_GPa": 91.4, "shear_modulus_GPa": 69.8, "young_modulus_GPa": 167, "poisson_ratio": 0.2, "elastically_stable": true, "elastic_constants_GPa": {"C11": 162, "C12": 55.5, "C13": 57.3, "C22": 159, "C23": 56.4, "C33": 163, "C44": 84.6, "C55": 84.8, "C66": 84.0}, "density_g_per_cm3": 3.34, "hydrostatic_bulk_modulus_GPa": 91.4, "bulk_modulus_bounds_GPa": [91.4, 91.4], "shear_modulus_bounds_GPa": [67.9, 71.7], "universal_anisotropy_index": 0.28, "bulk_over_shear_modulus": 1.31, "young_moduli_along_x_y_z_GPa": [132, 131, 133], "linear_compressibilities_along_x_y_z_per_TPa": [3.64, 3.75, 3.55], "longitudinal_sound_speed_km_per_s": 7.43, "transverse_sound_speed_km_per_s": 4.57, "mean_sound_speed_km_per_s": 5.05, "debye_temperature_K": 576, "minimum_lattice_thermal_conductivity_W_per_m_K": 1.4}, "structure": {"cell": {"a": 5.221, "b": 5.233, "c": 10.416}, "sites": [["Be", "4c", 0, 0.25, 0.119], ["Si", "4c", 0, 0.25, 0.6213], ["As", "4a", 0.7692, 0, 0.25], ["P", "4b", 0.25, 0.0107, 0]], "relaxed_in": "r²SCAN", "starting_structure": "a calculated one from the Open Quantum Materials Database"}, "ground_state": {"method": "r²SCAN", "program": "dft", "energy_above_hull_meV_per_atom": 8, "magnetic_order": "none"}, "run_times": {"this_property": ["r²SCAN relaxation in a fixed cell for the elastic constants, 6 runs (8 atoms, 128 k-points, 5 steps): 11 to 18 s each on 16 vCPUs (AMD EPYC), summing to 88 s."]}}